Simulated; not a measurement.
{"formula": "Hf3Si2", "space_group": "P4/mbm", "property": "dilute substitutional solute", "of": {"solute": "P"}, "method": {"name": "r²SCAN supercell, relaxed in a fixed cell and corrected for its strain", "program": "dft", "known_error": "In pure non-magnetic metals, plain r²SCAN missed 22 measured heats of solution by 0.13 eV on average and up to 0.5, 32 changes of volume by 0.6 Å³ and up to 3.8, with transition metals' the worst, and 18 bindings with a vacancy by 0.07 eV and up to 0.2, and all three heats at saturation were 0.3 to 0.7 eV too high; no compound was checked."}, "notes": ["One atom of P took the place of one of Si or Hf in a supercell of 60 atoms that repeats every 9.9 Å, and the atoms were relaxed in the fixed cell. Each of three unlike sites was calculated.", "An element's sites are numbered in the order in which the structure lists them.", "The values leave out spin–orbit coupling."], "structure": {"cell": {"a": 7.001, "c": 3.658}, "sites": [["Hf", "2a", 0, 0, 0], ["Hf", "4h", 0.1732, 0.6732, 0.5], ["Si", "4g", 0.3764, 0.8764, 0]], "relaxed_in": "r²SCAN", "starting_structure": "a calculated one from the Materials Project"}, "values": {"replaces": "Si", "heat_of_solution_from_its_element_eV": -2.31, "chemical_potential_of_the_replaced_atom_for_that_heat_from_its_element_eV": -1.33, "heat_of_solution_at_saturation_eV": 0.06, "change_of_volume_Å3_per_solute_atom": -2.7}, "ground_state": {"method": "r²SCAN", "program": "dft", "energy_above_hull_meV_per_atom": 0, "magnetic_order": "none"}, "notes_on_the_results": {"notes": ["Its heat of solution on Si is −2.31 eV, counted from black P (space group Cmce; measured enthalpies usually start from red P or else from white P, which lies higher), so dissolving it gives off heat. That is for the growth of the host that favours the solute most, with a chemical potential, counted from the element at 0 K, of −1.33 eV for Si, in equilibrium with solid Hf₂Si from the Materials Project. The heat would be 1.74 eV on Hf1 and 1.85 eV on Hf2, in the growth that favours each. So those differences needn't be site preferences. The P prefers the site of Si to that of Hf1 by 4.32 eV where the host is grown poorest in Si, and the site of Si to that of Hf1 by 3.64 eV where it is poorest in Hf. At saturation the heat on Si is 0.06 eV, with chemical potentials, counted from the elements at 0 K, of −2.37 eV for P and −1.33 eV for Si, in equilibrium with solid Hf₃P₂ from the Materials Project. The higher the heat at saturation, the less dissolves.", "With the P on Si, relaxing moves the nearest atoms: 1 Si by 0.04 Å outwards; 8 Hf by 0.02 Å inwards. The P ends 0.04 Å off the site, and as nearest neighbours has 1 Si at 2.52 Å and 8 Hf at 2.68 to 2.78 Å. By the cell's stress and the host's bulk modulus, each atom of P would shrink the crystal by 2.7 Å³, or 15% of a mean atom's volume. This state has no moments, and no run started with one on the solute.", "On Hf1 the P would change the volume by −1.2 Å³, ends 0.77 Å off the site, and has 1 Si at 2.25 Å. On Hf2 it would change the volume by +0.0 Å³, ends 1.00 Å off the site, and has 2 Si at 2.27 Å.", "No site between the atoms was calculated. Each cell was relaxed again after the P had been pushed 0.3 Å off its place, so that no symmetry could hold it. That lowered the cell's energy by 0.45 eV for the lone P on Hf1, and the results above are for that form. A lower form may still have been missed. Zero-point motion and the entropy of vibrations are left out."]}, "run_times": {"this_property": ["Choice of a supercell: 2 s on 16 vCPUs (AMD EPYC).", "r²SCAN single point (10 atoms, 768 k-points): 33 s on 4 vCPUs (AMD EPYC).", "r²SCAN single point, 2 runs (10 atoms, 768 k-points): 25 to 26 s each on 4 vCPUs (AMD EPYC).", "r²SCAN single point, 4 runs (60 atoms, 128 k-points): 91 s to 6.7 min each on 16 vCPUs (AMD EPYC), summing to 15 min.", "r²SCAN relaxation in a fixed cell, 10 runs (60 atoms, 3×3×3 k-mesh): from 37 s (4 steps) to 4.4 min (8 steps) on 16 vCPUs (AMD EPYC), summing to 19 min.", "Together these used 9.0 vCPU-hours.", "Its runs, timed or not, include those on the perfect crystal, but not any shared ones behind its elements' energies and its competing phases."]}}